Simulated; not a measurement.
{"material": "amorphous Sb₃₆Ge₃₁Se₃₃", "family": "infrared chalcogenide glasses", "design": {"base": "Ge", "second": "Se", "second_percent": 33, "third": "Sb", "third_percent": 36, "fourth": null, "fourth_percent": 0}, "nominal_atomic_percent": {"Ge": 31.0, "Sb": 36.0, "Se": 33.0}, "method": "One cell of this glass, which learned potentials quenched from the melt and DFT then relaxed. One cell's values scatter about the glass's. The melts were cooled under a load, which was chosen to bring six trial glasses near their measured densities. So fast a quench leaves more disorder than a real glass has, and the composition may really crystallise or unmix. VASP then calculated the cells in r²SCAN+rVV10 at one k-point, without spin. A cell counts as relaxed if no force is over 0.15 eV/Å. A learned potential proposes how the ions follow a strain or a field, and directions in which it slides are pinned. That can leave one cell's modulus a fifth too high. The moduli are Voigt's averages, an upper bound. Neighbours are counted within 0.4 Å of the sum of their covalent radii but not across four-membered rings, and their means are over the atoms. The mean bond length averages each kind of bond's median. The formation energy is from the elements' crystals and molecules, whose runs had their own cutoff and k-meshes, with no correction. The electrons' responses are plain r²SCAN's. The spectrum is of independent electrons on a finer mesh, with the empty bands raised by HSE06's shift. Tauc's line is fitted where α is 100,000 to 400,000 per cm. The index is at 1550 nm, from that spectrum alone. The index leaves out the defects' absorption, below the Tauc gap or under 0.25 eV in r²SCAN. A nearly gapless cell's index can be a fifth from the others'.", "check_against_measurements": {"summary": "Against measurements on chalcogenide films and glasses, this method's mean error, and its root-mean-square error in a change, were: density 3% low and 4% (32 cases, and 1 with no value); Young's modulus 14% low and 20% (32 cases); index 7% high and 11% (18 cases); dielectric constant κ 4% high and 24% (8 cases, and 2 with no value); Tauc gap 22% low and 29% (27 cases). Over amorphous materials of all sorts, they were 1% high and 2% for 50 bond lengths, and 1% high and 13% for 53 coordination numbers. Between like materials the Tauc gap did no better than predicting no change. There were too few cases to judge dielectric constant κ. No formation energy or thermal conductivity was compared.", "properties": {"density": {"bar": "met", "least_change_taken_as_resolved": "10%"}, "Young's modulus": {"bar": "missed, with an error in a change of 20%, against a bar of 13% and 44% for predicting no change", "least_change_taken_as_resolved": "22%"}, "refractive index": {"bar": "missed, with an error in a change of 11%, against a bar of 3.5% and 22% for predicting no change", "least_change_taken_as_resolved": "13%"}, "mean bond length": {"bar": "missed, with an error in a change of 2.7% among films, against a bar of 2% and 22% for predicting no change", "least_change_taken_as_resolved": "4%"}, "mean coordination number": {"bar": "missed, with an error in a change of 13% (15% among films), against a bar of 10% and 69% for predicting no change", "least_change_taken_as_resolved": "17%"}}, "failed": {"Tauc gap, between like materials": "an error in a change of 29%, against a bar of 9% and 24% for predicting no change"}}, "atoms_in_the_cell": {"Ge": 31, "Sb": 36, "Se": 33}, "density_g_per_cm3": 5.274, "youngs_modulus_gpa": 27.294, "mean_coordination": 3.1, "mean_bond_length_angstrom": 2.633, "formation_energy_ev_per_atom": -0.019, "refractive_index": 4.64, "tauc_gap_ev": 0.325, "bulk_modulus_gpa": 21.772, "shear_modulus_gpa": 10.57, "hse06_gap_between_levels_at_gamma_ev": 0.664, "failures": ["It gave no response to a field. Its Born charges missed their sum rule by over 0.1 e an atom, as a stalled run's can, and it is left out."], "structure_from_the_learned_potential": {"cubic_cell_side_angstrom": 14.203, "positions_angstrom": {"Ge": [[7.533, 0.493, 12.348], [12.05, 6.198, 8.301], [6.283, 9.402, 11.856], [6.873, 1.075, 1.501], [1.636, 6.657, 9.109], [4.255, 9.338, 5.223], [8.999, 7.089, 13.888], [5.761, 6.88, 11.913], [11.711, 6.472, 2.304], [13.67, 13.079, 0.818], [3.527, 0.807, 2.549], [2.461, 0.649, 6.468], [12.508, 5.296, 4.3], [2.786, 12.443, 6.61], [1.358, 3.191, 12.021], [4.803, 11.997, 7.964], [2.116, 4.29, 8.296], [10.325, 13.91, 3.509], [0.609, 11.76, 10.1], [3.343, 8.386, 7.442], [10.87, 12.865, 12.115], [3.697, 3.892, 6.379], [9.517, 3.429, 4.752], [13.328, 6.632, 13.315], [8.51, 6.003, 9.385], [10.332, 8.752, 5.536], [2.749, 7.328, 13.815], [11.146, 6.42, 6.038], [12.08, 12.152, 4.057], [5.261, 6.877, 8.036], [6.781, 0.283, 10.047]], "Sb": [[1.742, 13.45, 11.915], [10.503, 0.795, 8.275], [6.753, 13.651, 4.781], [13.938, 1.595, 0.825], [8.596, 12.942, 8.99], [0.11, 5.331, 11.134], [12.959, 9.344, 13.578], [0.611, 5.585, 5.481], [3.48, 9.425, 1.124], [2.646, 8.238, 11.185], [4.727, 5.535, 13.986], [0.811, 8.336, 4.743], [10.509, 10.802, 7.242], [1.154, 0.834, 8.822], [13.739, 1.214, 12.117], [12.405, 3.882, 9.546], [9.074, 7.104, 2.622], [12.703, 12.535, 6.627], [14.117, 3.019, 7.433], [9.237, 2.885, 9.823], [2.569, 4.107, 3.931], [13.185, 8.694, 2.336], [0.806, 10.918, 7.505], [10.741, 9.941, 3.162], [11.502, 9.932, 9.753], [2.097, 3.678, 0.338], [8.938, 2.865, 0.799], [5.738, 7.67, 1.584], [9.191, 10.915, 11.17], [7.857, 7.724, 5.269], [1.377, 1.452, 4.112], [4.796, 13.104, 13.546], [3.121, 2.543, 10.085], [9.123, 0.929, 5.647], [10.058, 1.364, 12.27], [7.22, 11.589, 6.812]], "Se": [[7.319, 8.017, 8.526], [13.882, 7.677, 8.08], [4.197, 10.395, 12.874], [10.386, 9.067, 13.25], [2.392, 0.965, 0.378], [8.304, 4.473, 2.895], [1.136, 11.828, 13.866], [0.909, 6.259, 0.733], [0.377, 9.496, 11.096], [5.201, 2.486, 2.709], [12.478, 12.593, 10.171], [8.475, 12.409, 3.2], [11.84, 3.039, 4.435], [10.627, 7.204, 9.955], [6.457, 9.749, 4.226], [11.696, 5.231, 0.217], [9.22, 5.04, 6.492], [4.685, 13.389, 9.931], [10.735, 1.124, 1.53], [7.368, 12.59, 13.458], [4.596, 1.665, 6.696], [3.145, 7.799, 3.67], [7.304, 9.002, 14.157], [7.941, 5.823, 11.86], [14.192, 12.169, 2.976], [4.099, 10.002, 9.124], [6.741, 2.469, 9.205], [11.537, 12.097, 0.147], [5.716, 5.149, 6.415], [4.651, 12.918, 1.98], [4.712, 5.684, 10.095], [5.828, 1.721, 13.497], [3.25, 11.421, 4.519]]}}, "structure_relaxed_by_dft": {"cubic_cell_side_angstrom": 14.276, "positions_angstrom": {"Ge": [[7.553, 0.554, 12.386], [12.092, 6.202, 8.261], [6.24, 9.538, 11.753], [6.796, 0.927, 1.42], [1.802, 6.818, 8.929], [4.307, 9.343, 5.179], [9.051, 7.177, 13.831], [5.784, 6.985, 11.87], [11.639, 6.61, 2.307], [13.668, 13.313, 0.717], [3.565, 0.648, 2.646], [2.489, 0.565, 6.6], [12.43, 5.296, 4.22], [2.849, 12.422, 6.705], [1.428, 3.386, 12.067], [4.906, 11.89, 7.975], [2.089, 4.351, 8.309], [10.345, 14.035, 3.743], [0.642, 11.786, 10.307], [3.362, 8.343, 7.389], [10.935, 12.899, 12.145], [3.699, 3.879, 6.424], [9.19, 3.476, 4.439], [13.379, 6.652, 13.447], [8.509, 5.951, 9.378], [10.364, 8.776, 5.488], [2.752, 7.401, 13.903], [11.186, 6.456, 5.996], [12.131, 12.258, 4.083], [5.3, 6.864, 8.025], [6.794, 0.266, 10.074]], "Sb": [[1.778, 13.619, 12.011], [10.674, 0.494, 8.405], [6.977, 13.688, 5.183], [14.225, 1.805, 0.874], [8.623, 12.912, 9.159], [0.129, 5.537, 11.148], [13.028, 9.366, 13.858], [0.526, 5.371, 5.358], [3.436, 9.559, 1.132], [2.563, 8.187, 11.3], [4.844, 5.713, 14.063], [1.06, 8.161, 5.163], [10.606, 10.825, 7.189], [1.193, 0.871, 8.971], [13.895, 1.35, 12.274], [12.489, 3.933, 9.607], [8.996, 7.385, 2.455], [12.857, 12.535, 6.67], [14.184, 2.992, 7.5], [9.444, 2.728, 9.824], [2.592, 3.964, 3.924], [13.283, 8.73, 2.495], [0.842, 10.989, 7.699], [10.84, 10.049, 3.164], [11.488, 9.912, 9.794], [2.156, 3.835, 0.374], [8.86, 2.692, 0.93], [5.796, 7.911, 1.495], [9.217, 10.967, 11.286], [7.847, 7.765, 5.173], [1.375, 1.342, 4.191], [4.794, 13.065, 13.755], [3.164, 2.67, 10.112], [9.274, 1.053, 5.902], [10.131, 1.307, 12.383], [7.431, 11.471, 6.983]], "Se": [[7.314, 8.03, 8.62], [13.924, 7.757, 8.079], [4.163, 10.575, 12.986], [10.529, 9.076, 13.18], [2.546, 1.042, 0.447], [8.158, 4.864, 2.558], [1.154, 12.02, 13.962], [0.923, 6.285, 0.806], [0.351, 9.564, 11.298], [5.328, 2.232, 2.939], [12.586, 12.592, 10.274], [8.404, 12.716, 3.212], [11.679, 3.091, 4.427], [10.659, 7.2, 9.948], [6.48, 9.944, 4.249], [11.674, 5.322, 0.244], [9.179, 5.171, 6.256], [4.751, 13.345, 9.921], [10.81, 1.047, 1.757], [7.38, 12.712, 13.528], [4.591, 1.641, 6.747], [3.216, 7.729, 3.655], [7.338, 9.155, 14.012], [7.935, 5.798, 11.879], [14.18, 12.327, 2.886], [4.076, 9.944, 9.148], [6.925, 2.382, 9.053], [11.604, 12.101, 0.041], [5.753, 5.095, 6.441], [4.581, 12.749, 2.08], [4.699, 5.714, 10.092], [6.187, 2.153, 13.461], [2.977, 11.298, 4.597]]}}, "run_times": ["melt and quench on a learned NEP in LAMMPS, and an anneal on PET-MAD-S 1.6, 6 runs (100 atoms): 1,100 to 1,967 s each on 4 vCPUs (AMD EPYC).", "r²SCAN+rVV10 relaxation in VASP, 6 runs (100 atoms): 570 to 1,295 s each on 16 vCPUs (AMD EPYC, Intel Xeon).", "r²SCAN response to a field in VASP, 2 runs (100 atoms): 2,264 to 4,000 s each on 16 vCPUs (AMD EPYC, Intel Xeon).", "r²SCAN+rVV10 elastic constants in VASP, 6 runs (100 atoms): 574 to 1,342 s each on 16 vCPUs (AMD EPYC, Intel Xeon).", "HSE06 levels in VASP, 4 runs (100 atoms): 155 to 228 s each on 16 vCPUs (AMD EPYC).", "r²SCAN optical spectrum in VASP, 4 runs (100 atoms): 380 to 701 s each on 16 vCPUs (AMD EPYC, Intel Xeon).", "r²SCAN+rVV10 force constants in VASP (100 atoms): 498 s on 16 vCPUs (AMD EPYC).", "r²SCAN response to a field in VASP, with no result, 2 runs: 80 to 81 s each on 16 vCPUs (AMD EPYC, Intel Xeon)."]}